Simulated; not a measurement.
{"formula": "BiScSe3", "space_group": "P2_1/m", "property": "band gap under pressure", "method": {"name": "r²SCAN+rVV10, from cells of slightly less and more volume with the shape and atoms relaxed, at 0 K", "program": "dft", "known_error": "In our tests of r²SCAN on nine mostly stiff crystals without moments, the gap's dE/d ln V was on average 1.0 eV from the measured one and its dE/dP 7 meV per GPa, though a soft crystal's error per GPa can be many times that."}, "notes": ["The slopes leave out spin–orbit coupling, which can change them.", "The remaining notes are on the crystal's structure and ground state.", "Without spin–orbit coupling, the gap in r²SCAN+rVV10 of a compound of Pb, Bi or Po can be far wider than the real one, as it is in PbTe and Bi₂Te₃.", "With spin–orbit coupling a gap in r²SCAN+rVV10 is usually too narrow, so it needn't be nearer the real one than the gap without."], "caution": "Some of these results are doubtful; see the notes after them.", "structure": {"cell": {"a": 6.723, "b": 3.975, "c": 10.41, "beta": 100.09}, "sites": [["Bi", "2e", 0.1511, 0.25, 0.1483], ["Sc", "2e", 0.2656, 0.25, 0.5148], ["Se", "2e", 0.5364, 0.25, 0.3467], ["Se", "2e", 0.7367, 0.25, 1.0144], ["Se", "2e", 0.9466, 0.25, 0.6388]], "relaxed_in": "r²SCAN+rVV10", "starting_structure": "a calculated one from the Alexandria database"}, "values": {"gap_slope_with_pressure_meV_per_GPa": -66.3, "gap_slope_with_log_volume_eV": 2.33, "least_direct_gap_slope_with_log_volume_eV": -0.25, "hydrostatic_bulk_modulus_GPa": 35.1}, "ground_state": {"method": "r²SCAN+rVV10", "program": "dft", "energy_above_hull_meV_per_atom": 35, "band_gap_eV": 1.16, "band_gap_with_spin_orbit_eV": 0.63, "magnetic_order": "none"}, "notes_on_the_results": {"notes": ["With 2% less and more volume (steps of 0.02 in ln V), and the shape and atoms relaxed, the pressure changes by +0.77 and −0.63 GPa, which is a bulk modulus of 35.1 GPa. Each 1% of volume changes a by 0.29%, b by 0.23% and c by 0.59%, and the angles too.", "The r²SCAN+rVV10 gap changes by −51 meV when squeezed and by +42 meV when stretched, so dE/d ln V is 2.33 eV and dE/dP is −66.3 meV per GPa.", "The least direct gap changes by +3 meV when squeezed and by −7 meV when stretched, so its dE/d ln V is −0.25 eV and its dE/dP is 7.2 meV per GPa. The two sides differ, so that slope is rough.", "A slope of under 1 eV in the volume is within the method's error, so even its sign is unsure."]}, "run_times": {"this_property": ["r²SCAN+rVV10 relaxation in a fixed cell, 9 runs (10 atoms, 150 k-points): from 14 s (3 steps) to 28 s (6 steps) on 16 vCPUs (AMD EPYC), summing to 2.9 min.", "r²SCAN+rVV10 single point with band energies, 3 runs (10 atoms, 36 k-points): from 6 s to 7 s (both of those: bands at 50 k-points) on 16 vCPUs (AMD EPYC), summing to 20 s.", "Together these used 51 vCPU-minutes."]}}